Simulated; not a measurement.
{"formula": "YMnFeB2", "space_group": "I-4m2", "property": "magnetocrystalline anisotropy and orbital moments", "method": {"name": "r²SCAN with spin–orbit coupling, in the projected form, by second variation, summed by tetrahedra", "program": "dft", "known_error": "On 20 ferromagnetic metals in our tests, given their measured structures and orders, it had the measured easy direction for 16 and the anisotropy constant within a factor of two for 10, but another order can reverse its sign. r²SCAN has no unique form for spins that can tilt. On 60 random magnets with small cells, in the DFT code but with smearing, older PAW data and coarser k-meshes, the spin–orbit part in its multicollinear form, which we trust less, differed from the projected form's by a median of 21%, and had the other sign for 6. In the projected form, second variation came within 10% of self-consistent runs for 56 of the 58 of those that had both."}, "notes": ["The anisotropy is for 0 K, and includes the dipolar energy. We haven't tested the orbital moments against measurements.", "The remaining notes are on the crystal's structure and ground state.", "r²SCAN puts the magnetic metals Cr, Fe and Co too low in energy beside many of their compounds, so one that has been made can seem unstable, most of all where that element is among its competing phases.", "r²SCAN can give a metal moments that are too large, or that the real one lacks, and can choose the wrong order."], "caution": "The crystal's structure or ground state is in some doubt; see the notes after the results.", "values": {"anisotropy_constant_MJ_per_m3": 1.81, "anisotropy_energy_meV_per_magnetic_atom": 0.35, "easy_axis": "c", "direction_is_clear_of_the_k_point_error": true, "orbital_moments_μB": {"spins along c": {"Mn": 0.018, "Fe": 0.044}, "spins along a": {"Mn": 0.008, "Fe": 0.038}}}, "structure": {"cell": {"a": 3.517, "c": 9.968}, "sites": [["Y", "2a", 0, 0, 0], ["Mn", "2c", 0, 0.5, 0.25], ["Fe", "2d", 0, 0.5, 0.75], ["B", "4e", 0, 0, 0.3631]], "relaxed_in": "r²SCAN", "starting_structure": "a calculated one from the Alexandria database"}, "ground_state": {"method": "r²SCAN", "program": "dft", "energy_above_hull_meV_per_atom": 58, "magnetic_order": "antiferromagnetic", "kind_of_order_is_decided_in_this_method": false}, "notes_on_the_results": {"notes": ["In the calculated order, spins are parallel out to 3.52 Å, and opposed in all of the Fe–Mn pairs at 4.98 Å and in none at 5.56 Å. The real crystal's pattern can be another.", "Spin–orbit coupling is added to the collinear state by second variation. In r²SCAN the spin moments within atomic spheres are Mn ±2.02, Fe ±1.79, B ±0.14 μB. The magnetic atoms are taken to be those of Mn and Fe.", "The easy axis is c. Spins at right angles to it, along a, cost 0.348 meV per magnetic atom more, so K = 1.81 MJ/m³, to within about 0.03 from the k-points and how they are summed.", "In meV per magnetic atom, the energy along a less that along c is made of +0.43 from spin–orbit coupling in second variation with smearing, +0.00 from removing the smearing and −0.09 from the dipolar fields between the atoms (without a sample's shape). Half the change in each element's spin–orbit energy is Y +0.02, Mn +0.17, Fe +0.24, B +0.00. That splits what two elements cause together equally between them, and would add up to the first part if second order were exact.", "Orbital moments are means over a site's atoms, projected on orthogonalised (Löwdin) atomic orbitals, in second variation, and positive where parallel to the atom's spin.", "The dipolar part is summed over the spin density of the run without spin–orbit coupling. It leaves out each atom's field on itself, taking an atom to be all the points that lie nearest to it.", "In its projected form, r²SCAN sees the spin density only along the direction that is being tested, so a tilt of the spins away from that direction has no exchange field.", "The finest k-mesh has 3,456 points. The directions' energies are summed on it by tetrahedra, which have no smearing but converge more slowly with the k-mesh. The density, the spin and orbital moments and the elements' shares have a Gaussian smearing of 0.1 eV. The PAW data and the cutoff, of 561 eV, are the defaults of the DFT code.", "The remaining notes are on the crystal's structure and ground state.", "The magnetic order is undecided, since the lowest states are too close to rank with confidence."]}, "run_times": {"this_property": ["r²SCAN single point (10 atoms, 432 k-points, spin-polarised): 33 s on 4 vCPUs (Intel Xeon).", "NumPy and SciPy, dipolar sum over the spin density: 6 s on 4 vCPUs (Intel Xeon).", "r²SCAN single point with force-theorem magnetic anisotropy, continued from the converged state (10 atoms, 432 k-points, 3,456-point k-mesh for the non-self-consistent bands, spin-polarised): 4.6 min on 4 vCPUs (Intel Xeon).", "Together these used 21 vCPU-minutes."]}}